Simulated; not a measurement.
{"formula": "Rh5Pt4Ga4", "space_group": "I4/m", "property": "electric field gradients and quadrupole couplings", "method": {"name": "r²SCAN", "program": "dft", "known_error": "These runs use's own PAW data, which differ from the ground state's."}, "notes": ["The gradients are for atoms at rest. Vzz is the tensor's principal value of largest size. A coupling is the size of eQVzz/h, for the isotope's tabulated quadrupole moment Q (Stone, IAEA, INDC(NDS)-0833, 2021). A site's number counts its element's sites in the structure's order.", "Spin–orbit coupling is left out, which can move the gradients at and beside Pt. In our tests it moved some heavy elements' by next to nothing, and Bi's in Bi₂Se₃ by over half.", "We haven't compared a gradient at Pt with measurement, so the known error doesn't cover it."], "caution": "Some of these results are doubtful; see the notes after them.", "structure": {"cell": {"a": 9.554, "c": 4.071}, "sites": [["Rh", "2a", 0, 0, 0], ["Rh", "8h", 0.3208, 0.4065, 0], ["Pt", "8h", 0.106, 0.6088, 0], ["Ga", "8h", 0.1147, 0.2341, 0]], "relaxed_in": "r²SCAN", "starting_structure": "a calculated one from the Alexandria database"}, "values": {"sites": {"Rh1": {"Vzz_1e21_V_per_m2": -2.38, "asymmetry": 0.0}, "Rh2": {"Vzz_1e21_V_per_m2": -0.47, "asymmetry": 0.37}, "Pt": {"Vzz_1e21_V_per_m2": -4.73, "asymmetry": 0.6, "Vzz_axis": "along c"}, "Ga": {"Vzz_1e21_V_per_m2": 5.36, "asymmetry": 0.17, "isotope": "69Ga", "quadrupole_coupling_size_MHz": 22.2, "highest_NQR_line_MHz": 11.1}}}, "ground_state": {"method": "r²SCAN", "program": "dft", "energy_above_hull_meV_per_atom": 35, "magnetic_order": "none"}, "notes_on_the_results": {"notes": ["By Löwdin's projections in the DFT code, Pt's d orbitals hold 9.01 electrons, and dxy + dx²−y² − (dxz + dyz)/2 − dz² is −0.02, with z along the axis of Vzz. These counts move charge from anions to cations, so they compare only between sites with like neighbours, and to about 0.03 electron. A positive imbalance makes Vzz more positive, but uneven p orbitals, which aren't counted, often outweigh it.", "The gradient at Pt is what is left of large parts that cancel.", "At Rh1, Rh2 and Ga, a coarser mesh of k-points may change the gradient by up to a quarter, or by 0.04 × 10²¹ V/m² where it is small."]}, "run_times": {"this_property": ["r²SCAN single point with electric field gradients (13 atoms, 1,029 k-points): 2.2 min on 4 vCPUs (Intel Xeon).", "r²SCAN single point with electric field gradients on a coarser k-mesh as a check (13 atoms, 648 k-points): 53 s on 4 vCPUs (Intel Xeon).", "r²SCAN single point (13 atoms, 648 k-points): 20 s on 16 vCPUs (Intel Xeon).", "Together these used 18 vCPU-minutes."]}}